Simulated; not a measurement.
{"formula": "Tl3HoEr2Te6", "space_group": "C2/m", "property": "relaxed structure and formation energy", "method": {"name": "r²SCAN+rVV10", "program": "our DFT code"}, "notes": ["A learned potential took the relaxation's first steps, and DFT finished it. No distortion of lower symmetry was looked for, except any that an order of spins or orbitals brings, so the crystal may be unstable against one.", "The values with spin–orbit coupling rest on a further run, with no atom moved. All the others leave it out. In our tests on six compounds, our DFT code and VASP differed by 0.01 eV per atom on average in the coupling's effect on the formation energy.", "The hull is built from a list of measured and predicted phases of these elements, in the same method. Most of those were relaxed by a learned potential and then loosely by DFT, which in a few left the potential's cell as it was.", "A label such as Tl1 counts that element's sites, in the structure's order.", "Our list of phases has no other structure of this formula, so none was compared.", "Ho and Er are calculated as trivalent, with their 4f electrons held in the core, so those moments and levels are left out. Their PAW files are pslibrary's, regenerated with an added f projector that was set by agreement with VASP.", "Holding 4f in the core leaves false steps in formation energy from one lanthanide to the next. The energy above the hull mostly cancels these steps. A frozen 4f shell overstates the lanthanides' contraction. In our r²SCAN tests against measured cells, insulators' volumes were typically 2% too large with Pr or Nd and 1 to 2% too small with Dy to Tm, against 0.5% too large with Y, La or Lu.", "Without spin–orbit coupling, a narrow gap in r²SCAN+rVV10 of a compound of Sb, Te, Hg or Tl can be too wide as well as too narrow.", "With spin–orbit coupling a gap in r²SCAN+rVV10 is usually too narrow, so it needn't be nearer the real one than the gap without.", "Its values with spin–orbit coupling are our DFT code's without it, plus the changes that VASP finds in r²SCAN, since our DFT code can't add it with our PAW files that hold 4f electrons in the core."], "structure": {"cell": {"a": 7.576, "b": 13.123, "c": 8.477, "beta": 107.33}, "sites": [["Tl", "2a", 0, 0, 0], ["Tl", "4g", 0, 0.3337, 0], ["Ho", "2d", 0, 0.5, 0.5], ["Er", "4h", 0, 0.1667, 0.5], ["Te", "4i", 0.2367, 0, 0.7132], ["Te", "8j", 0.2383, 0.3328, 0.7135]], "relaxed_in": "r²SCAN+rVV10", "before_relaxation": {"source": "a calculated one from the Alexandria database", "space_group": "C2/m", "cell": {"a": 7.669, "b": 13.283, "c": 8.58, "beta": 107.34}, "sites": [["Tl", "2a", 0, 0, 0], ["Tl", "4g", 0, 0.3336, 0], ["Ho", "2d", 0, 0.5, 0.5], ["Er", "4h", 0, 0.1667, 0.5], ["Te", "4i", 0.2362, 0, 0.7114], ["Te", "8j", 0.2377, 0.3329, 0.7117]]}}, "values": {"formation_energy_eV_per_atom": -1.221, "energy_above_hull_meV_per_atom": 0, "band_gap_eV": 0.75, "gap_is_direct": false, "least_direct_gap_eV": 1.32, "density_g_per_cm3": 7.75, "volume_Å3_per_atom": 33.52, "magnetic_order_without_4f_moments": "none", "formation_energy_with_spin_orbit_eV_per_atom": -1.183, "band_gap_with_spin_orbit_eV": 0.62, "least_direct_gap_with_spin_orbit_eV": 1.07, "dimensions_of_bonding": 3, "is_polar": false, "nearest_neighbours_Å": {"Er–Te": 3.06, "Ho–Te": 3.06, "Tl–Te": 3.42}, "neighbours": {"Tl1": "6 Te (2 at 3.42 and 4 at 3.43 Å) [TlTe₆ octahedron, angles 79 to 101°]", "Tl2": "6 Te at 3.43 Å [TlTe₆ octahedron, angles 79 to 101°]", "Ho": "6 Te (2 at 3.06 and 4 at 3.07 Å) [HoTe₆ octahedron]", "Er": "6 Te at 3.06 Å [ErTe₆ octahedron]", "Te1": "2 Er at 3.06 Å, 1 Ho at 3.06 Å and 3 Tl (1 at 3.42 and 2 at 3.43 Å)", "Te2": "2 Er at 3.06 Å, 1 Ho at 3.07 Å and 3 Tl at 3.43 Å"}, "lowest_mixture_of_other_formulas": [{"formula": "TlErTe2", "space_group": "R-3m", "share_of_atoms": 0.667, "formation_energy_eV_per_atom": -1.218, "structure_is_from": "the Materials Project"}, {"formula": "TlHoTe2", "space_group": "R-3m", "share_of_atoms": 0.333, "formation_energy_eV_per_atom": -1.228, "structure_is_from": "the Materials Project"}], "energy_above_that_mixture_meV_per_atom": 0}, "notes_on_the_results": {"notes": ["Through its 6 Te, each Tl shares edges with 6 Tl, 2 Ho and 4 Er, and corners with 2 Ho and 4 Er. Through its 6 Te, Ho shares edges with 6 Tl and 6 Er, and corners with 6 Tl. Through its 6 Te, Er shares edges with 6 Tl, 3 Ho and 3 Er, and corners with 6 Tl.", "The formation energy is relative to hcp Tl, hcp Ho (taken without spin, though weak 5d moments would lower that metal by about 20 meV per atom in r²SCAN with 4f frozen), hcp Er (taken without spin, though weak 5d moments would lower that metal by about 20 meV per atom in r²SCAN with 4f frozen) and trigonal Te.", "No moments survive from a start with parallel spins.", "The band gap is indirect, from the zone-boundary point k = (0, 0, 0.5) to a point near k = (0.08, 1, −0.15). The least direct gap lies at a point near k = (0, 0.1, 0.5). Here k is in the reciprocal axes of the conventional cell.", "In VASP's r²SCAN, the gap with spin–orbit coupling is 0.66 eV, against 0.79 eV without it. Its band edges weren't searched for again with spin–orbit coupling, so its gap with that may be too wide."], "on_the_method": {"known_error": "On compounds with a large volume per atom in our tests, it missed measured formation enthalpies by 0.06 eV per atom and volumes by 1.7% on average. Its competing phases and elements may have used any of our builds. Put on one zero, their energies agreed within 0.13 meV per atom in nine of ten, but about one magnetic run in fifty ended in another state."}}, "run_times": {"relaxation_and_ground_state": ["The learned potential PET-OMat, first guess at the structure, which DFT may not use (12 atoms): 6 s on 4 vCPUs (AMD EPYC).", "Our DFT code, r²SCAN+rVV10 single point (12 atoms, 3×3×3 k-mesh, spin-polarised): 35 s on 4 vCPUs (Intel Xeon).", "Our DFT code, r²SCAN+rVV10 relaxation, 2 runs (12 atoms): 15 s (3×3×3 k-mesh, 6 steps) and 17 s (100 k-points, 2 steps) on 16 vCPUs (Intel Xeon).", "Our DFT code, r²SCAN+rVV10 single point with band energies, 3 runs (12 atoms, 63 k-points): from 10 s (bands at 17 k-points) to 35 s (bands at 119 k-points) on 16 vCPUs (Intel Xeon), summing to 61 s."]}}